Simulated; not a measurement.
{"formula": "Ba2RhP", "space_group": "Amm2", "property": "electric field gradients and quadrupole couplings", "method": {"name": "r²SCAN+rVV10", "program": "dft", "known_error": "In our tests on 74 crystals, 83 quadrupole couplings of various elements lay typically 10% from the measured ones, and within 25% four times in five, though small ones can be far off."}, "notes": ["The gradients are for atoms at rest. Vzz is the tensor's principal value of largest size. A coupling is the size of eQVzz/h, for the isotope's tabulated quadrupole moment Q (Stone, IAEA, INDC(NDS)-0833, 2021). A site's number counts its element's sites in the structure's order."], "caution": "Some of these results are doubtful; see the notes after them.", "structure": {"cell": {"a": 4.528, "b": 4.793, "c": 10.424}, "sites": [["Ba", "2a", 0, 0, 0], ["Ba", "2b", 0.5, 0, 0.2962], ["Rh", "2a", 0, 0, 0.6822], ["P", "2b", 0.5, 0, 0.6063]], "relaxed_in": "r²SCAN+rVV10", "starting_structure": "a calculated one from the Alexandria database"}, "values": {"sites": {"Ba1": {"Vzz_1e21_V_per_m2": 4.4, "asymmetry": 0.65, "Vzz_axis": "along c (towards a neighbouring Rh)", "isotope": "137Ba", "quadrupole_coupling_size_MHz": 25.1, "highest_NQR_line_MHz": 13.4}, "Ba2": {"Vzz_1e21_V_per_m2": 11.6, "asymmetry": 0.28, "Vzz_axis": "along a", "isotope": "137Ba", "quadrupole_coupling_size_MHz": 66.2, "highest_NQR_line_MHz": 33.5}, "Rh": {"Vzz_1e21_V_per_m2": -19.9, "asymmetry": 0.04}, "P": {"Vzz_1e21_V_per_m2": -1.09, "asymmetry": 0.41}}}, "ground_state": {"method": "r²SCAN+rVV10", "program": "dft", "energy_above_hull_meV_per_atom": 36, "magnetic_order": "none"}, "notes_on_the_results": {"notes": ["At Rh and P, a coarser mesh of k-points may change the gradient by up to a quarter, or by 0.04 × 10²¹ V/m² where it is small."]}, "run_times": {"this_property": ["r²SCAN+rVV10 single point with electric field gradients, 2 runs (4 atoms): 33 s (3,456 k-points) and 77 s (9,216 k-points) on 16 vCPUs (Intel Xeon)."]}}